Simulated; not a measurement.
{"formula": "Ag4TeSe5", "space_group": "I4/m", "property": "optical response and colour of a metal", "method": {"name": "r²SCAN", "program": "dft", "known_error": "In our tests on 21 metals, its reflectance near 633 nm missed the measured one by 4 percentage points in the median, but by 19 to 28 in copper, TiN and AuAl₂, and in an earlier test by 38 in VN."}, "notes": ["The spectrum is that of independent particles, without local fields or spin–orbit coupling. The free electrons' damping isn't calculated, but taken as 0.1 eV. The transitions between bands are smeared by 0.1 eV, and their lifetimes, which would smooth peaks and dips, are left out.", "A reflectance is a flat surface's at normal incidence, and the colour is that of its mirror reflection in daylight. They and ε are means over polarisations. The film is free-standing and has that mean ε, and the sunlight is AM1.5G. The sphere is far smaller than the wavelength, and a value for a range is a mean over photon energy.", "r²SCAN puts the filled d bands of Ag too high, so any transitions from them begin too low, in a true metal by some tenths of an eV.", "The lowest plasmon is taken as the first energy at which ε₁ rises through zero with an ε₂ under 2, or under 5 if that zero is sharp. The strongest peak of energy loss can lie far higher. Over 8 eV ε₁ often grazes zero, so the plasmon can be many eV wide, and another zero could have counted. Its energy hasn't been tested against measurement."], "structure": {"cell": {"a": 8.873, "c": 5.557}, "sites": [["Ag", "8h", 0.2032, 0.3952, 0], ["Te", "2a", 0, 0, 0], ["Se", "2b", 0, 0, 0.5], ["Se", "8h", 0.0897, 0.699, 0]], "relaxed_in": "r²SCAN", "starting_structure": "a calculated one from the Alexandria database"}, "values": {"unscreened_plasma_energy_of_free_electrons_eV": 4.02, "least_unscreened_plasma_energy_over_polarisations_eV": 3.47, "polarisation_of_plasmon_and_onset": "along c", "lowest_plasmon_eV": 16.38, "interband_onset_eV": null, "reflectance_percent": {"450 nm": 52, "550 nm": 59, "633 nm": 60, "650 nm": 59}, "permittivity_at_633_nm": {"ε1": 3.4, "ε2": 20}, "interband_ε2": {"0.5 eV": 75, "0.75 eV": 31, "1 eV": 17, "1.25 eV": 19, "1.5 eV": 11, "2 eV": 20, "3 eV": 8.9, "5 eV": 7.4}, "colour_CIELAB": {"L*": 81, "a*": -2, "b*": 6, "C*": 6}, "sunlight_absorbed_by_an_opaque_piece_percent": 40, "daylight_through_a_10_nm_film_percent": 24, "width_of_hyperbolic_range_eV": 0.27, "absorption_of_a_small_sphere_in_water_um2_per_um3": {"400 to 700 nm": 22, "700 to 1350 nm": 7.2}, "mean_interband_ε2_from_800_to_2500_nm": 26}, "ground_state": {"method": "r²SCAN", "program": "dft", "energy_above_hull_meV_per_atom": 17, "magnetic_order": "none"}, "notes_on_the_results": {"notes": ["The free electrons' plasma energy is 4.02 eV (3.5 across c and 4.9 along c). The plasmon is given for light polarised along c, where the crystal conducts best. That polarisation's ε₁ first rises through zero at 3.83 eV, but with an ε₂ of 4.5 that is too damped to count as a plasmon. With such a loss a zero counts only if its width is under a fifth of its energy, and this one's is 2.61 eV. The lowest zero that is sharp, or has little loss, is the plasmon at 16.38 eV.", "Up to 8 eV, the mean ε₂ of the transitions between bands has a local peak of 20 at 2.1 eV. For light polarised along c, the ε₂ of the transitions between bands is already over 1 at 0.3 eV, the lowest energy that is looked at, so no onset is given. A clear window, in which it stays under 1 just above the plasmon, is looked for only where the plasmon lies under 5 eV.", "At 633 nm, by axis, ε is 11 + 25i across c and −12 + 8.6i along c. Depending on the polarisation, it reflects 53% across c and 74% along c, a contrast of 21 points.", "Between 0.5 and 5 eV, a small sphere of it in water absorbs with its most prominent peak at 1.28 eV, where its cross-section for each volume is 12 μm² per μm³ and ε is −2.0 + 7.8i for the polarisation that absorbs most. By 5 eV that cross-section has risen further, to 67. The sphere's plasmon needs ε₁ near −3.5 and a small ε₂.", "From 1.54 eV to 1.81 eV the crystal is hyperbolic: ε₁ is negative for one polarisation and positive for another, and in both larger in size than ε₂. The loss matters least at 1.72 eV, where ε is 14 + 11i across c and −18 + 12i along c. Its lower end is set by the positive ε₁, where ε is 7.5 + 7.5i across c. Its upper end is set by the positive ε₁, where ε is 17 + 17i across c."]}, "run_times": {"this_property": ["r²SCAN single point with independent-particle optics (10 atoms, 320 k-points, 63 empty bands): 45 min on 4 vCPUs (AMD EPYC)."]}}